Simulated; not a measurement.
{"formula": "Y2Ru2Zn15", "space_group": "R-3m", "property": "relaxed structure and formation energy", "method": {"name": "r²SCAN", "program": "dft", "known_error": "On alloys and other crystals with few anions or none in our tests, it missed measured formation enthalpies by 0.05 eV per atom and volumes by 1.5% on average. Its competing phases and elements may have used any of our builds. Put on one zero, their energies agreed within 0.13 meV per atom in nine of ten, but about one magnetic run in fifty ended in another state."}, "notes": ["A learned potential took the relaxation's first steps, and DFT finished it. No distortion of lower symmetry was looked for, except any that an order of spins or orbitals brings, so the crystal may be unstable against one.", "The hull is built from a list of measured and predicted phases of these elements, in the same method. Most of those were relaxed by a learned potential and then loosely by DFT, which in a few left the potential's cell as it was.", "In our tests the cohesive energies of 22 transition metals missed by 0.4 eV per atom on average, and a compound carries its elements' errors in proportion.", "The states at the Fermi level are averaged over about 0.1 eV.", "A label such as Zn1 counts that element's sites, in the structure's order.", "The formation energy is relative to hcp Y (ferromagnetic in r²SCAN, unlike the real metal; the moments lower that metal by about 40 meV per Y atom), hcp Ru and hcp Zn.", "Our list of phases has no other structure of this formula, so none was compared."], "structure": {"cell": {"a": 8.876, "c": 12.792}, "sites": [["Y", "6c", 0, 0, 0.3331], ["Ru", "6c", 0, 0, 0.0996], ["Zn", "9d", 0.5, 0, 0.5], ["Zn", "18f", 0.2865, 0, 0], ["Zn", "18h", 0.1665, 0.8335, 0.4844]], "relaxed_in": "r²SCAN", "before_relaxation": {"source": "a calculated one from the Alexandria database", "space_group": "R-3m", "cell": {"a": 8.967, "c": 13.007}, "sites": [["Y", "6c", 0, 0, 0.3325], ["Ru", "6c", 0, 0, 0.1005], ["Zn", "9d", 0.5, 0, 0.5], ["Zn", "18f", 0.2866, 0, 0], ["Zn", "18h", 0.1665, 0.8335, 0.4829]]}}, "values": {"formation_energy_eV_per_atom": -0.26, "energy_above_hull_meV_per_atom": 21, "cohesive_energy_eV_per_atom": 2.52, "band_gap_eV": 0.0, "states_at_fermi_level_per_eV_per_atom": 0.26, "unenhanced_sommerfeld_coefficient_mJ_per_K2_per_mol_of_atoms": 0.61, "density_g_per_cm3": 7.77, "volume_Å3_per_atom": 15.31, "magnetic_order": "none", "dimensions_of_bonding": 3, "is_polar": false, "nearest_neighbours_Å": {"Zn–Zn": 2.51, "Ru–Ru": 2.55, "Y–Ru": 2.99}, "neighbours": {"Y": "1 Ru at 2.99 Å and 18 Zn at 3.19 to 3.46 Å", "Ru": "1 Ru at 2.55 Å, 12 Zn (3 at 2.70, 3 at 2.77 and 6 at 2.84 Å) and 1 Y at 2.99 Å", "Zn1": "8 Zn (4 at 2.51 and 4 at 2.57 Å), 2 Ru at 2.70 Å and 2 Y at 3.33 Å [icosahedron]", "Zn2": "8 Zn at 2.51 to 2.71 Å, 2 Ru at 2.84 Å and 2 Y at 3.19 Å [distorted icosahedron]", "Zn3": "8 Zn at 2.57 to 2.71 Å, 1 Ru at 2.77 Å and 3 Y (2 at 3.21 and 1 at 3.46 Å)"}, "lowest_mixture_of_other_formulas": [{"formula": "YZn5", "space_group": "P6/mmm", "share_of_atoms": 0.553, "formation_energy_eV_per_atom": -0.345, "structure_is_from": "the Materials Project"}, {"formula": "RuZn3", "space_group": "I4/mmm", "share_of_atoms": 0.368, "formation_energy_eV_per_atom": -0.175, "structure_is_from": "the Materials Project"}, {"formula": "YRuZn4", "space_group": "F-43m", "share_of_atoms": 0.079, "formation_energy_eV_per_atom": -0.33, "structure_is_from": "Alexandria"}], "energy_above_that_mixture_meV_per_atom": 21}, "notes_on_the_results": {"notes": ["No lower state came from starting with parallel or opposed spins. The first, coarse run had moments, which died in the relaxation.", "Its electrons could fill whole bands, but these overlap the next by at least 0.73 eV."]}, "run_times": {"relaxation_and_ground_state": ["The learned potential PET-MAD, first guess at the structure, which DFT may not use (19 atoms): 14 s on 4 vCPUs (AMD EPYC).", "r²SCAN single point, 3 runs (19 atoms): from 22 s (112 k-points, light settings) to 43 s (32 k-points, spin-polarised) on 4 vCPUs (Intel Xeon), summing to 89 s.", "r²SCAN single point, 8 runs: from 11 s (19 atoms, 400 k-points) to 53 s (38 atoms, 64 k-points, spin-polarised, light settings) on 16 vCPUs (Intel Xeon), summing to 3.1 min.", "r²SCAN relaxation, 2 runs (19 atoms, 175 k-points, spin-polarised, 6 steps): 29 to 31 s each on 16 vCPUs (Intel Xeon).", "r²SCAN single point with band energies, 4 runs (19 atoms, 175 k-points): from 10 s (bands at 23 k-points) to 52 s (bands at 321 k-points) on 16 vCPUs (Intel Xeon), summing to 1.8 min.", "Together these used 1.7 vCPU-hours."]}}